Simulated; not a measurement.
{"fragment": "Ru(CH2C(CH)CH2)(CO)3", "formula": "RuC7H5O3", "face": "Ru(0001)", "about": "Part of a network of reactions for the thermal atomic layer deposition of Ru on itself. The slab was cut from the crystal at rev-vdW-DF2's lattice (a = 2.711, c = 4.276 Å), and is 6.4 Å thick, with its lowest 50% of atoms held. In rev-vdW-DF2's tests of this slab with Cl, CO and an adatom, a finer k-mesh than the energies' moved an energy of adsorption by up to 0.01 eV (0.5%), a wider cell (where the site was the same) by 0.01 eV (0.6%), and more held layers by 0.07 eV (3.3%), where the percentages are of those energies' mean size.", "method": "Plane-wave PAW DFT. rev-vdW-DF2 made the structures and vibrations, from starts that learned potentials proposed, and r²SCAN+rVV10, optB88-vdW and RPBE are single points on those structures. optB88-vdW is close kin to rev-vdW-DF2, so their agreement shows little, and RPBE has no dispersion, so it binds large fragments too weakly. A star marks what is adsorbed. Each fragment is alone in its cell on a clean face, where a film that grows is crowded and rough. Energies are electronic, with no zero-point energy unless they say so. The slab is Ru100, with its lowest 50 atoms held, in a cell of 1.59 nm² by 25 Å, with a dipole correction. Its k-mesh is 2×2 shifted for structures and 3×3 shifted for energies, which are extrapolated from a Gaussian smearing of 0.2 eV. Each energy had a search for lower electronic states. rev-vdW-DF2's also tested for a magnet, and the other methods have spin only where it found one. Free molecules and solids were relaxed in rev-vdW-DF2 too, in cells and meshes of their own, and each method has one cutoff for them and the slab. Atoms count as bonded within 1.22 times the sum of their covalent radii plus 0.1 Å, and hollows of different stacking aren't told apart. Wavenumbers are with the slab held still, so by the reduced mass the stretch of a bond to one of its atoms is too low, by up to about half where that atom is much the lighter.", "search": "The learned potential PET-MAD relaxed 64 starts, which were made by docking it at random sites. It then tried 32 changes to the lowest. Another learned potential relaxed 96 more starts. DFT relaxed 5 of the proposed structures. Its state came from none of those searches' starts, but from a second search or a saddle's descent.", "known_errors": ["Against 9 binding energies of H, O and small molecules on Ru, Rh and Ir, derived from measurements, the mean absolute error was 0.33 eV (29% of the mean size) in rev-vdW-DF2, 0.49 (43%) in r²SCAN+rVV10, 0.33 (29%) in optB88-vdW and 0.29 (25%) in RPBE. In rev-vdW-DF2, all of them were too strong. RPBE's error is mostly that of NH₃ and two alkanes, which it binds too weakly or not at all. In rev-vdW-DF2, 7 differences between them of over 0.2 eV (0.61 on average) were 25% off, and 100% had the right sign. So rev-vdW-DF2 missed our pass mark (0.2 eV and 25%, with differences under 50% off and 85% right in sign). Trends between faces are barely tested. No measured case had a halogen, a precursor or a large ligand, or was on Mo or a compound.", "In all 26 whole reactions that were checked against tabulated enthalpies (of metal halides, carbonyls and RuO₄), all four methods put the way from the gaseous precursor to the film too far uphill, by a mean 1.6 to 1.9 eV a molecule (47% to 57% of the mean size). Their spread doesn't show this error, and how it's shared among the steps is unknown.", "A random 75 early fragments were searched again, about three times as hard and from another seed. In rev-vdW-DF2 that found a state over 0.1 eV lower (3% of a mean formation energy) in 6 of them, by at most 0.8 eV. The larger ones among them had had about 50 to 65 starts on PET-MAD, where later ones have 112."], "first_starts_that_became_something_else_on_PET-MAD": {"Ru(CH2C(CH)CH2)(CO)2* + CO*": 16, "RuH(CH2C(CH)CH)(CO)3*": 2, "Ru(CH2C(CH)CH2)(CO)* + 2 CO*": 2, "Ru(CH2C(CH2)CHCO)(CO)2*": 2, "others": 2}, "formation_energy_eV": {"reaction": "Ru(solid) + 7 CH4(g) + 3 H2O(g) → Ru(CH2C(CH)CH2)(CO)3* + 14.5 H2(g)", "rev-vdW-DF2": 6.57, "r²SCAN+rVV10": 7.27, "optB88-vdW": 6.52, "RPBE": 9.63, "range": "3.11 eV, 41% of their mean size (0.75 eV without RPBE)", "signs": "agree"}, "in_rev-vdW-DF2": {"bonded": "Ru to 3 Ru; C to 3 Ru (×2); C to 1 Ru (×2); C to 2 Ru; H to 1 Ru", "bonds_to_the_slab_Å": {"Ru1–Ru(s)": [2.6, 2.66, 2.99], "C2–Ru(s)": [2.05, 2.18, 2.24], "C4–Ru(s)": [2.25], "C8–Ru(s)": [2.25, 2.34], "H9–Ru(s)": [1.95], "C11–Ru(s)": [2.1], "C15–Ru(s)": [2.04, 2.09, 2.13]}, "own_bonds_Å": {"C2–H3": 1.15, "C2–C4": 1.46, "Ru1–C5": 2.15, "C4–C5": 1.46, "C4–C8": 1.47, "C8–H9": 1.16, "Ru1–C11": 1.94, "C11–O12": 1.2, "Ru1–C13": 1.88, "C13–O14": 1.16, "Ru1–O16": 2.29, "C15–O16": 1.25}, "bader_charge_e": -1.23, "bader_charges_e": {"Ru1": 0.68, "C2": -0.42, "C4": -0.06, "C5": -0.12, "C8": -0.26, "C11": 0.7, "O12": -1.11, "C13": 0.93, "O14": -1.1, "C15": 0.41, "O16": -1.08}, "work_function_eV": {"clean": 5.29, "with_it": 5.26}, "d_band_centre_of_the_bonded_atoms_when_clean_eV": -1.46, "largest_move_of_a_slab_atom_Å": 0.14, "wavenumbers_cm-1": "48 53 78 94 102 157 168 178 194 236 263 283 290 314 340 372 396 416 419 437 452 475 479 502 518 562 569 691 736 753 842 968 994 1016 1071 1111 1236 1257 1341 1415 1427 1682 1969 2377 2434 2992 3013 3064", "poses_and_their_eV_above_it_on_the_structures_mesh": [["Ru to 3 Ru; C to 3 Ru (×2); C to 1 Ru (×2); C to 2 Ru; H to 1 Ru", 0.0], ["Ru to 3 Ru; C to 3 Ru; C to 1 Ru (×2); C to 2 Ru (×2); H to 1 Ru", 0.16], ["Ru to 3 Ru; C to 3 Ru (×2); H to 1 Ru (×2); C to 1 Ru; C to 2 Ru (×2); O to 1 Ru (×2)", 0.17], ["Ru to 3 Ru; C to 1 Ru (×5); O to 1 Ru", 0.39]], "structure_Å": "Ru1 0.00 0.00 2.24; C2 -1.47 3.10 1.50; H3 -2.45 2.68 1.93; C4 -0.32 2.70 2.31; C5 -0.39 1.75 3.42; H6 -1.37 1.69 3.91; H7 0.43 1.85 4.14; C8 0.96 3.28 1.89; H9 0.92 4.44 1.94; H10 1.82 2.93 2.46; C11 -1.92 -0.21 2.07; O12 -2.99 -0.27 2.62; C13 -0.01 -1.24 3.66; O14 -0.05 -2.05 4.48; C15 2.58 0.47 1.39; O16 2.22 0.49 2.58; Ru(s) -1.46 -0.27 0.03; Ru(s) 1.24 -0.26 -0.03; Ru(s) -0.08 2.12 0.14; Ru(s) -2.84 2.13 0.02; Ru(s) -1.48 4.56 0.06; Ru(s) 1.29 4.51 0.03; Ru(s) 4.00 -0.24 0.10; Ru(s) 2.64 2.16 0.09"}, "notes_on_the_results": {"doubts": ["It has a ligand that touches its Ru only by another atom than the usual C, which is 2.76 Å away."]}, "run_times": ["a search for a fragment's poses with the learned potential PET-MAD (116 atoms): 616 s on 16 vCPUs (AMD EPYC).", "relaxations with a learned potential, and not DFT (116 atoms): 29 s on one shared H100.", "rev-vdW-DF2 relaxation of a slab, 6 runs (100 to 116 atoms): 82 to 862 s each on 16 vCPUs (AMD EPYC, Intel Xeon).", "rev-vdW-DF2 single point on a slab, with a search for lower electronic states, 3 runs (100 to 116 atoms): 47 to 818 s each on 16 vCPUs (AMD EPYC).", "r²SCAN+rVV10 single point on a slab, with a search for lower electronic states, 2 runs (100 to 116 atoms): 266 to 479 s each on 16 vCPUs (AMD EPYC).", "optB88-vdW single point on a slab, with a search for lower electronic states, 2 runs (100 to 116 atoms): 78 to 357 s each on 16 vCPUs (AMD EPYC, Intel Xeon).", "RPBE single point on a slab, with a search for lower electronic states, 2 runs (100 to 116 atoms): 54 to 117 s each on 16 vCPUs (AMD EPYC).", "rev-vdW-DF2 force constants of an adsorbate by finite differences in the DFT code, 3 runs (116 atoms): 1,130 to 2,325 s each on 16 vCPUs (AMD EPYC, Intel Xeon)."]}